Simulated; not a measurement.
{"formula": "GaAl3N4", "space_group": "P-43m", "property": "point defect", "of": {"defect": "interstitial H"}, "method": {"name": "HSE06 supercell at one k-point, with the atoms held where r²SCAN left them after a search in PBEsol, and corrected for its size", "program": "VASP 6.6.1, with our DFT code for the band gap and the permittivities, and pydefect 0.10.1 for the correction", "known_error": "Hydrogen's levels were 0.09 eV from measured ones on average in eight semiconductors, though in wide gaps it came out deep where a shallow state is also seen."}, "notes": ["Charges from +1 to −1 were calculated, in a supercell of 72 atoms whose images lie 9.8 Å apart. There, at one mean-value k-point, away from Γ, VASP relaxed ten defect structures with PBEsol, and then, with r²SCAN, the best at each charge that the defect held. A relaxation stops, often at its first step in the second functional, once it is predicted to gain under 4 meV more in the first or 8 meV in the second, and that gain is counted. One that runs out of steps may have up to 50 meV left. The size correction (after Kumagai and Oba) uses a static permittivity of 8.4.", "Only its likeliest places were calculated, so a lower one may have been missed. Only the nearest neighbours are listed, so longer bonds may be left out.", "The remaining notes are on the crystal's structure and ground state.", "The gap in r²SCAN is typically 20 to 30% too narrow, by our tests."], "caution": "Some of these results are doubtful; see the notes after them.", "values": {"host_band_gap_eV": 4.63, "stable_charges": [1, -1], "transition_levels": [{"charges": "+1/-1", "above_valence_band_eV": 3.09, "below_conduction_band_eV": 1.54}]}, "structure": {"cell": {"a": 4.401}, "sites": [["Ga", "1a", 0, 0, 0], ["Al", "3c", 0, 0.5, 0.5], ["N", "4e", 0.2555, 0.2555, 0.2555]], "relaxed_in": "r²SCAN", "starting_structure": "a calculated one from the Open Quantum Materials Database"}, "ground_state": {"method": "r²SCAN", "program": "our DFT code", "energy_above_hull_meV_per_atom": 20, "magnetic_order": "none"}, "notes_on_the_results": {"notes": ["VASP then ran HSE06 on four of the defect's structures and on the perfect cell, with the atoms held. Those are the states that were stable in r²SCAN or might become so, and the hybrid hasn't tested any other charge. The valence-band top is the perfect cell's highest level, moved by r²SCAN's step from its k-point to the true top, and the gap of 4.6 eV is HSE06's by our DFT code.", "As the Fermi level rises through the gap, the defect's charge goes from +1 to −1. (+1/−1) lies 3.09 eV above the valence-band top and 1.54 eV below the conduction-band bottom. It takes more than one electron at once (negative U), and there the charge 0 lies 1.04 eV higher.", "Counting from the valence-band top, the study from r²SCAN's energies, in the same gap, has (+1/−1) at 3.07 eV.", "At a charge of +1, it has 1 N at 1.05 Å. At a charge of −1, it has 3 Al at 1.77 Å and 1 Ga at 1.87 Å.", "HSE06 often makes so wide a gap too narrow, by a few tenths of an eV or, in the widest, by over 2 eV, so levels may lie further from one edge or both than is given, and one just inside the true gap may be missed.", "The remaining notes are on the crystal's structure and ground state.", "Another structure of this formula, one from Alexandria in space group Pmn2_1, lies 18 meV per atom below the crystal."]}, "run_times": {"this_property": ["Our DFT code, r²SCAN single point (8 atoms, 5×5×5 k-mesh): 5 s on 4 vCPUs (AMD EPYC).", "Our DFT code, HSE06 single point with band energies (8 atoms, 54 k-points, bands at 1 k-point): 8 s on 16 vCPUs (AMD EPYC).", "Our DFT code, r²SCAN single point with band energies (8 atoms, 256 k-points, bands at 4 k-points): 6 s on 4 vCPUs (AMD EPYC).", "Our DFT code, r²SCAN DFPT Γ-point phonons, permittivity and Born charges with their ground state (8 atoms, 5×5×5 k-mesh, further k-points of its own for the field's response): 20 s on 4 vCPUs (AMD EPYC).", "pydefect, finite-size charge corrections, 15 runs: 2 to 5 s each on 4 vCPUs, summing to 49 s.", "Its runs, timed or not, include those on the perfect crystal, and the semilocal search for the defect's structures."]}}